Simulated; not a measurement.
{"formula": "KOsF6", "space_group": "R-3", "property": "band gap", "method": {"name": "HSE06, without phonons or spin–orbit coupling", "program": "dft", "known_error": "In our one test on a magnet of a 4d or 5d metal HSE06's gap was about 2 eV wider than the measured one, and in 44 magnetic insulators of 3d metals it missed by 0.7 eV on average."}, "notes": ["Whether the gap is direct is judged in the zone of the magnetic cell, which is twice as large as the crystal's primitive cell and folds its bands.", "Excitations within a partly filled d shell can absorb light far below this gap.", "Spin–orbit coupling, which is left out, may change this gap.", "The remaining notes are on the crystal's structure and ground state.", "The magnetic orders were compared without spin–orbit coupling, which is strong on Os, and can change which is lowest.", "r²SCAN can choose the wrong magnetic order, or give one to a crystal that really has none."], "structure": {"cell": {"a": 7.423, "c": 7.359}, "sites": [["K", "3a", 0, 0, 0], ["Os", "3b", 0, 0, 0.5], ["F", "18f", 0.0627, 0.2284, 0.6529]], "relaxed_in": "r²SCAN", "starting_structure": "a measured one from the Crystallography Open Database"}, "values": {"band_gap_eV": 3.81, "gap_type": "direct", "least_direct_gap_eV": 3.81, "band_gap_with_spin_orbit_eV": null}, "ground_state": {"method": "r²SCAN", "program": "dft", "energy_above_hull_meV_per_atom": 0, "band_gap_eV": 2.26, "band_gap_with_spin_orbit_eV": 1.82, "magnetic_order": "antiferromagnetic"}, "notes_on_the_results": {"notes": ["HSE06 with spin–orbit coupling isn't set up here for magnets. The change that the coupling makes in r²SCAN would leave a gap of 3.37 eV, but what it does to this partly filled shell there needn't hold in HSE06."]}, "run_times": {"this_property": ["HSE06 single point with band energies (16 atoms, 50 k-points, bands at 2 k-points, spin-polarised): 38 s on 16 vCPUs (AMD EPYC)."]}}